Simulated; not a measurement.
{"title": "On α-PdCl₂(110), one Pd atom takes 1 THF", "sort": "ligand addition", "process": "A model of a step in thermal atomic layer etching. Materials and reagents are varied systematically, so this pair needn't be a known or workable etch.", "surface": "α-PdCl₂(110). The reacting atom is one of the top Pd atoms, chosen for its low coordination. It starts with 4 Cl as neighbours, of which no Cl is terminal.", "notation": "Each energy is that of its equation's right side less the left, so it's negative where energy is released. What isn't in square brackets is a gas. THF is tetrahydrofuran.", "series": [{"series": "On chlorides, heavier halides and chlorinated surfaces, a metal atom takes 1 THF", "what_changes": "the surface", "here": "α-PdCl₂(110)"}, {"series": "On α-PdCl₂(110), one Pd atom takes 1 of a neutral base", "what_changes": "the ligand", "here": "THF"}, {"series": "On α-PdCl₂(110), one Pd atom takes one THF after another", "what_changes": "their number", "here": 1}], "method": {"slab": "The slab was cut from the crystal, at r²SCAN+rVV10's lattice, as a stoichiometric and nonpolar one whose ending the learned potential PET-MAD chose. Both its sides were relaxed in r²SCAN+rVV10 before its lowest atoms were held. For this record DFT relaxed all but the 20 held atoms of the slab's 72 (Pd₂₄Cl₄₈), in a periodic cell of 13.30 by 13.30 Å at 61° (1.55 nm²) that is 30 Å high.", "dft": "Plane-wave PAW DFT in our DFT code, with a cutoff of 570 eV (around which the plane waves fade out), a 2×2 mesh of k-points shifted from Γ by 0.5 and 0.5 of a step, Gaussian smearing of 0.02 eV and a dipole correction. Each gas is one molecule in a box, at the same cutoff. Structures were converged on r²SCAN+rVV10's own forces, to 0.03 eV/Å unless a doubt says otherwise, by our optimiser, in which a learned potential only chooses the next point. Each energy is then a single point with a search for lower electronic states, magnetic ones included. The values in HSE06-D3(BJ), rev-vdW-DF2 and RPBE are such single points on r²SCAN+rVV10's structures, and not those methods' own minima or saddles. RPBE has no dispersion term, so can put a state that dispersion binds, as it does a large adsorbed molecule, far too high.", "search": "Each changed surface was searched with the potential PET-MAD-S 1.6, learned from r²SCAN without spin, with D3(BJ) added, in 144 to 624 relaxations from random starts, short hot dynamics, ligands placed anew and hops of anions. Only forms in which every ligand is whole and bonded to the reacting atom, and no other metal atom has moved by over 1.6 Å, were counted. Those counts include a deeper search, from new starts and with more moves of anions, for the surface without its Pd atom and 2 Cl. The vacancy was also searched without the limit on moves. Molecules' shapes and spins were searched with the learned potential OrbMol-v2. DFT relaxed the lowest one or few of each, and its own lowest is given. A lower form may exist.", "crystal": "The bulk crystal is PdCl₂ in the space group Pnnm, relaxed in r²SCAN+rVV10, with a 6×2×6 mesh of k-points."}, "known_errors": ["This sort of step hasn't been checked against measurements on surfaces.", "A search with twice the effort and another seed led DFT to a form of one of the changed surfaces over 0.1 eV lower in 11 of 46 repeated cases (by up to 1.33 eV). Those repeats were made without any deeper search. On halides, slabs with 1.5 to 2.1 times the atoms changed 12 cases' energies by 0.076 eV on average (2.1% of their mean size), and by at most 0.22. VASP, on the same structures and where it found the same total moments, changed 26 cases' energies by 0.035 eV on average (1.3% of their mean size), and by at most 0.18. A finer k-mesh changed 24 cases' energies by 0.007 eV on average (0.2% of their mean size), and by at most 0.08.", "With two or more ligands on the atom, one search alone can miss a far lower form. ", "Molecules and crystals passed our check of the changes between like cases, against measured or tabulated enthalpies, which include the vibrations that these energies lack. r²SCAN+rVV10's mean errors, with their shares of the enthalpies' mean size, were 0.17 eV (5%) for 19 sublimations of halides, 0.10 eV (9%) for 13 gaseous dimers and adducts, 0.31 eV (33%) for 9 gas reactions that each exchange two to four F for Cl (half of it from InF₃ alone) and 0.33 eV (35%) for 4 reactions that form gaseous acetylacetonates. In the first two groups its values mostly lie above the enthalpies. On r²SCAN+rVV10's structures the four shares were 4, 8, 50 and 52% in HSE06-D3(BJ); 11, 10, 39 and 46% in rev-vdW-DF2; 43, 42, 41 and 53% in RPBE; 4, 5, 35 and 24% in ωB97M-V.", "Energies are electronic ones, extrapolated to no smearing, with no zero-point, thermal or entropy terms and no spin–orbit coupling. They hold for this slab and coverage, and the slab's size wasn't varied for this case.", "These are differences between minima. No barrier was calculated, nor any decomposition of the ligands, and each gas is the one written molecule, though some would condense or form larger ones."], "values": [{"quantity": "energy to take up the last ligand", "definition": "[the starting surface] + THF → [the surface with 1 THF on its Pd atom]", "eV": {"r²SCAN+rVV10": -0.08, "HSE06-D3(BJ)": 0.06, "rev-vdW-DF2": -0.02, "RPBE": 0.57}, "agreement": "The 3 methods with dispersion disagree on the sign, and span 0.14 eV. RPBE, without dispersion, has the opposite sign to r²SCAN+rVV10."}, {"quantity": "energy for the atom to leave with its ligands", "definition": "[the surface with 1 THF on its Pd atom] → [the surface without its Pd atom and 2 Cl] + PdCl₂(THF)", "eV": {"r²SCAN+rVV10": 4.05, "HSE06-D3(BJ)": 4.31, "rev-vdW-DF2": 3.45, "RPBE": 1.07}, "agreement": "The 3 methods with dispersion agree on the sign, and span 0.86 eV, or 21% of r²SCAN+rVV10's value. RPBE, without dispersion, has the same sign as r²SCAN+rVV10."}, {"quantity": "energy for the atom to leave as its plain halide", "definition": "[the starting surface] → [the surface without its Pd atom and 2 Cl] + PdCl₂", "eV": {"r²SCAN+rVV10": 5.25, "HSE06-D3(BJ)": 5.58, "rev-vdW-DF2": 4.62, "RPBE": 2.37}, "agreement": "The 3 methods with dispersion agree on the sign, and span 0.96 eV, or 18% of r²SCAN+rVV10's value. RPBE, without dispersion, has the same sign as r²SCAN+rVV10."}, {"quantity": "energy of the whole removal from this site", "definition": "[the starting surface] + THF → [the surface without its Pd atom and 2 Cl] + PdCl₂(THF)", "eV": {"r²SCAN+rVV10": 3.98, "HSE06-D3(BJ)": 4.36, "rev-vdW-DF2": 3.44, "RPBE": 1.64}, "agreement": "The 3 methods with dispersion agree on the sign, and span 0.92 eV, or 23% of r²SCAN+rVV10's value. RPBE, without dispersion, has the same sign as r²SCAN+rVV10."}, {"quantity": "energy of the vacancy's healing", "definition": "[the surface without its Pd atom and 2 Cl] → [the surface without its Pd atom and 2 Cl, with its other metal atoms free to change sites]", "eV": {"r²SCAN+rVV10": -1.26, "HSE06-D3(BJ)": -1.17, "rev-vdW-DF2": -1.23, "RPBE": -1.37}, "agreement": "The 3 methods with dispersion agree on the sign, and span 0.09 eV, or 7% of r²SCAN+rVV10's value. RPBE, without dispersion, has the same sign as r²SCAN+rVV10."}, {"quantity": "energy of the whole removal from the bulk crystal", "definition": "[one Pd atom's share of the bulk crystal] + THF → PdCl₂(THF)", "eV": {"r²SCAN+rVV10": 1.68, "HSE06-D3(BJ)": 1.82, "rev-vdW-DF2": 1.5, "RPBE": 0.75}, "agreement": "The 3 methods with dispersion agree on the sign, and span 0.32 eV, or 19% of r²SCAN+rVV10's value. RPBE, without dispersion, has the same sign as r²SCAN+rVV10."}], "notes": ["In the search for the surface with 1 THF on its Pd atom, the learned potential met a form 0.62 eV below its own lowest, in which a ligand was no longer bonded to the reacting atom, and which DFT didn't calculate. That form was passed over, so the state may be metastable.", "For PdCl₂, a form whose total moment is 2 μB smaller lies only 0.21 eV higher in r²SCAN+rVV10. The other methods didn't calculate it.", "The energies of leaving and removal are to the vacancy at the atom's own site. Adding the energy of healing gives them once its neighbours have moved."], "states": {"about": "All of these are r²SCAN+rVV10's, unless a key names another method. An atom's number is its place in the cell, and a bonded neighbour is any atom within about 1.3 times the sum of the covalent radii. Atoms' moments are Hirshfeld's. A slab's gap and edges are those of the whole thin slab at its k-points, surface states and underside included, so they aren't the material's own. Those points omit Γ, so they can overstate even the slab's gap, and serve only to compare states. Where a molecule has no bound empty level, its LUMO is a state of its box. The dipole is the whole cell's, and is positive where its positive end is on top. Numbers differ from state to state. Positions are those of the reacting atom, its ligands and their bonded neighbours, or of the atoms around a vacancy, with the vacuum along +z.", "each": [{"state": "the starting surface", "formula": "Pd₂₄Cl₄₈", "bonded_neighbours_Å": {"Pd15": "Cl58 2.31, Cl59 2.31, Cl60 2.31, Cl69 2.31"}, "bonds_that_tie_it_to_the_surface_Å": {"Pd15": [2.31, 2.31, 2.31, 2.31]}, "bader_charges_e": {"Pd15": 0.69}, "gap_eV": {"r²SCAN+rVV10": 1.17, "HSE06-D3(BJ)": 2.55}, "band_edges_from_the_vacuum_eV": {"r²SCAN+rVV10": {"highest_filled": -6.67, "lowest_empty": -5.5}, "HSE06-D3(BJ)": {"highest_filled": -7.51, "lowest_empty": -4.96}}, "dipole_e_Å": 0.0, "positions_Å": "Pd15 13.48 4.01 14.07; Cl58 12.97 1.76 14.23; Cl59 11.26 4.66 14.22; Cl60 13.98 6.27 14.00; Cl69 15.70 3.36 14.00"}, {"state": "the surface with 1 THF on its Pd atom", "formula": "Pd₂₄C₄H₈OCl₄₈", "other_starts_relaxed_by_dft_lie_higher_by_eV": [0.06, 0.11], "bonded_neighbours_Å": {"Pd15": "O73 2.12, Cl59 2.29, Cl58 2.32, Cl60 2.34"}, "bonds_that_tie_it_to_the_surface_Å": {"Pd15": [2.29, 2.32, 2.34]}, "ligands'_bonds_to_metal_atoms_Å": ["THF: O73–Pd15 2.12"], "rise_from_its_starting_place_Å": 1.04, "bader_charges_e": {"Pd15": 0.77, "O73": -1.04, "sum over the ligands": 0.13}, "gap_eV": {"r²SCAN+rVV10": 1.0, "HSE06-D3(BJ)": 2.34}, "band_edges_from_the_vacuum_eV": {"r²SCAN+rVV10": {"highest_filled": -5.76, "lowest_empty": -4.77}, "HSE06-D3(BJ)": {"highest_filled": -6.57, "lowest_empty": -4.23}}, "dipole_e_Å": 0.68, "positions_Å": "Pd15 13.38 4.18 15.11; Cl58 12.98 1.91 14.88; Cl59 11.33 4.65 14.20; Cl60 13.86 6.44 14.74; O73 14.98 4.05 16.49; C74 15.31 2.82 17.19; C75 16.67 3.08 17.81; C76 17.33 3.94 16.73; C77 16.20 4.85 16.31; H78 14.50 2.64 17.90; H79 15.35 2.00 16.47; H80 16.57 3.63 18.74; H81 17.20 2.15 18.00; H82 18.19 4.50 17.10; H83 17.65 3.32 15.89; H84 16.10 5.73 16.95; H85 16.26 5.15 15.26"}, {"state": "THF", "formula": "C₄H₈O", "bader_charges_e": {"O1": -1.09}}, {"state": "the surface without its Pd atom and 2 Cl", "formula": "Pd₂₃Cl₄₆", "other_starts_relaxed_by_dft_lie_higher_by_eV": [0.06, 0.14, 0.23, 0.41], "bonded_neighbours_Å": {"Cl57": "Pd16 2.24", "Cl66": "Pd21 2.24", "Pd16": "Cl57 2.24, Cl60 2.31, Cl59 2.38, Cl41 2.42", "Pd21": "Cl66 2.24, Cl65 2.31, Cl62 2.38, Cl40 2.42"}, "gap_eV": {"r²SCAN+rVV10": 0.56, "HSE06-D3(BJ)": 1.68}, "dipole_e_Å": -0.51, "positions_Å": "Pd16 12.09 7.14 13.87; Pd21 15.55 1.28 13.87; Cl57 14.22 6.67 14.40; Cl66 16.16 3.37 14.40"}, {"state": "PdCl₂(THF)", "formula": "PdC₄H₈OCl₂", "other_starts_relaxed_by_dft_lie_higher_by_eV": [0.37], "bonded_neighbours_Å": {"Pd1": "O4 2.08, Cl3 2.20, Cl2 2.22"}, "bader_charges_e": {"Pd1": 0.69, "Cl2": -0.4, "Cl3": -0.44, "O4": -1.03}, "homo_lumo_gap_eV": {"r²SCAN+rVV10": 1.48, "HSE06-D3(BJ)": 2.82}, "positions_Å": "Pd1 8.33 8.54 7.14; Cl2 6.26 9.07 6.54; Cl3 8.29 6.46 6.43; O4 8.63 10.45 7.90; C5 8.71 11.53 6.92; C6 8.29 12.77 7.69; C7 7.20 12.21 8.60; C8 7.78 10.88 9.02; H9 8.01 11.30 6.11; H10 9.73 11.54 6.54; H11 9.13 13.16 8.27; H12 7.93 13.56 7.03; H13 6.99 12.85 9.46; H14 6.28 12.06 8.04; H15 8.43 10.95 9.89; H16 7.03 10.10 9.18"}, {"state": "PdCl₂", "formula": "PdCl₂", "other_starts_relaxed_by_dft_lie_higher_by_eV": [0.21], "bonded_neighbours_Å": {"Pd1": "Cl2 2.18, Cl3 2.18"}, "bader_charges_e": {"Pd1": 0.68, "Cl3": -0.34}, "moments_muB": {"molecule": 2.0, "Pd1": 1.11, "Cl2": 0.44, "Cl3": 0.44}}, {"state": "the surface without its Pd atom and 2 Cl, with its other metal atoms free to change sites", "formula": "Pd₂₃Cl₄₆", "other_starts_relaxed_by_dft_lie_higher_by_eV": [0.2], "bonded_neighbours_Å": {"Pd7": "Cl54 2.34, Cl42 2.34, Cl66 2.35, Cl57 2.35", "Cl66": "Pd21 2.31, Pd7 2.35", "Cl57": "Pd16 2.31, Pd7 2.35", "Pd21": "Cl66 2.31, Cl40 2.32, Cl62 2.32, Cl65 2.35", "Pd16": "Cl57 2.31, Cl41 2.32, Cl59 2.32, Cl60 2.35"}, "gap_eV": {"r²SCAN+rVV10": 1.15, "HSE06-D3(BJ)": 2.52}, "dipole_e_Å": -0.06}]}, "run_times": ["r²SCAN+rVV10 relaxation in our DFT code, with the learned potential PET-MAD choosing the steps, 11 runs (69 to 85 atoms): 73 to 300 s each on 16 vCPUs (AMD EPYC, Intel Xeon).", "r²SCAN+rVV10 single point in our DFT code, with a search for lower electronic states, 11 runs (69 to 85 atoms): 281 to 1,042 s each on 16 vCPUs (AMD EPYC, Intel Xeon, Intel Xeon 6975P-C).", "search for low forms with the learned potential PET-MAD and D3(BJ), 5 runs (69 to 85 atoms): 975 to 2,567 s each on 16 vCPUs (AMD EPYC, Intel Xeon).", "search for low forms with the learned potential PET-MAD and D3(BJ) (72 atoms): 935 s on 32 vCPUs (AMD EPYC).", "rev-vdW-DF2 single point in our DFT code, with a search for lower electronic states, 4 runs (69 to 85 atoms): 170 to 359 s each on 16 vCPUs (AMD EPYC).", "RPBE single point in our DFT code, with a search for lower electronic states, 4 runs (69 to 85 atoms): 154 to 347 s each on 16 vCPUs (AMD EPYC, Intel Xeon 6975P-C).", "HSE06-D3(BJ) single point in our DFT code, with a search for lower electronic states, 2 runs (69 to 72 atoms): 30 to 31 s each on one H200.", "HSE06-D3(BJ) single point in our DFT code, with a search for lower electronic states, 2 runs (69 to 85 atoms): 52 to 82 s each on one H100.", "search for a molecule's low forms with the learned potential OrbMol-v2, 3 runs (3 to 16 atoms): 14 to 90 s each on 8 vCPUs (AMD EPYC, Intel Xeon).", "r²SCAN+rVV10 relaxation of a molecule in our DFT code, with the learned potential OrbMol-v2 choosing the steps, 5 runs (3 to 16 atoms): 16 to 251 s each on 16 vCPUs (AMD EPYC, Intel Xeon).", "r²SCAN+rVV10 single point of a molecule in our DFT code, with a search for lower electronic states, 4 runs (3 to 16 atoms): 41 to 174 s each on 8 vCPUs (AMD EPYC, Intel Xeon).", "rev-vdW-DF2 single point of a molecule in our DFT code, with a search for lower electronic states, 3 runs (3 to 16 atoms): 26 to 48 s each on 8 vCPUs (AMD EPYC).", "RPBE single point of a molecule in our DFT code, with a search for lower electronic states, 3 runs (3 to 16 atoms): 13 to 47 s each on 8 vCPUs (AMD EPYC).", "HSE06-D3(BJ) single point of a molecule in our DFT code, with a search for lower electronic states (13 atoms): 38 s on 8 vCPUs (AMD EPYC).", "a run of our DFT code that needed more memory (13 atoms): 41 s on 8 vCPUs (AMD EPYC).", "ωB97M-V single point of a molecule in our DFT code, with a search for lower electronic states, 2 runs (3 to 13 atoms): 18 to 37 s each on one H200.", "r²SCAN+rVV10 single point of a molecule in our DFT code, with a search for lower electronic states (16 atoms): 162 s on 16 vCPUs (Intel Xeon 6975P-C).", "HSE06-D3(BJ) single point of a molecule in our DFT code, with a search for lower electronic states (16 atoms): 16 s on one H100.", "ωB97M-V single point of a molecule in our DFT code, with a search for lower electronic states (16 atoms): 31 s on one H100.", "HSE06-D3(BJ) single point of a molecule in our DFT code, with a search for lower electronic states (3 atoms): 18 s on one H200.", "r²SCAN+rVV10 single point of the bulk crystal in our DFT code, with a search for lower electronic states (6 atoms): 10 s on 16 vCPUs (AMD EPYC).", "rev-vdW-DF2 single point of the bulk crystal in our DFT code, with a search for lower electronic states (6 atoms): 7 s on 16 vCPUs (AMD EPYC).", "RPBE single point of the bulk crystal in our DFT code, with a search for lower electronic states (6 atoms): 5 s on 16 vCPUs (AMD EPYC).", "HSE06-D3(BJ) single point of the bulk crystal in our DFT code, with a search for lower electronic states (6 atoms): 12 s on one H200."]}